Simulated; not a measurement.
{"formula": "NbVCl6", "space_group": "P-31m", "property": "a calculation that gave no result", "of": {"calculation": "a fit to the energies of spin orders", "settings": {"transition": "Curie"}}, "method": {"name": "a fit to the energies of spin orders, for the crystal as relaxed in r²SCAN+U+rVV10 (U = 1 eV on V)", "program": "The DFT code for the ground state"}, "notes": ["The remaining notes are on the crystal's structure and ground state.", "r²SCAN+U+rVV10 can choose the wrong magnetic order, or give one to a crystal that really has none."], "caution": "The crystal's structure or ground state is in some doubt; see the notes after the results.", "structure": {"cell": {"a": 6.197, "c": 5.885}, "sites": [["Nb", "1a", 0, 0, 0], ["V", "1b", 0, 0, 0.5], ["Cl", "6k", 0.315, 0, 0.2435]], "relaxed_in": "r²SCAN+U+rVV10 (U = 1 eV on V)", "starting_structure": "a calculated one, made by putting other elements into a structure from the Materials Project or the Crystallography Open Database and relaxing it with the learned potential PET-OMat"}, "ground_state": {"method": "r²SCAN+U+rVV10", "program": "dft", "energy_above_hull_meV_per_atom": 41, "magnetic_order": "ferrimagnetic", "kind_of_order_is_decided_in_this_method": false}, "notes_on_the_results": {"notes": ["The calculation in r²SCAN+U+rVV10 (U = 1 eV on V) gave no ordering temperature. The couplings were to be fitted to the energies of collinear orders. 15 runs were made, in cells of up to 32 atoms, of which 9 are left out, for moments that changed their sizes or directions. The k-meshes have 24 to 125 points. That leaves too few to fix the couplings, so there are no values. Spins that turn over or change size with their order don't follow a Heisenberg model.", "The remaining notes are on the crystal's structure and ground state.", "The magnetic order is undecided, since the lowest states are too close to rank with confidence.", "The crystal has moments on Nb, which has no U, and in our tests on such compounds the gap in r²SCAN+U+rVV10 was typically a third of HSE06's."]}, "run_times": {"this_calculation": ["r²SCAN+U+rVV10 single point, 2 runs (8 atoms, 5×5×5 k-mesh, spin-polarised): 14 s each on 4 vCPUs (Intel Xeon).", "r²SCAN+U+rVV10 single point, 13 runs (spin-polarised): from 7 s (16 atoms, 48 k-points) to 35 s (32 atoms, 36 k-points) on 16 vCPUs (Intel Xeon), summing to 4.5 min.", "Together these used 74 vCPU-minutes."]}}